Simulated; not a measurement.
{"formula": "Pt2NiSi", "space_group": "Fmmm", "property": "Bader charges", "method": {"name": "r²SCAN, with Bader's analysis of the density", "program": "our DFT code", "known_error": "In our tests on over 100 crystals, our DFT code's and VASP's mean charges of an element differed by 0.01 e in the median, and by about 0.3 e at most, in perchlorates, where our DFT code's match a calculation with all the electrons."}, "notes": ["A Bader charge is not an oxidation state: in a salt it's usually smaller, and in an alloy it also counts how the atoms share the space.", "Our own script averages the atoms' charges, and gives any maximum of the density on a bond between two like atoms of a non-metal or metalloid to those atoms.", "Electrons between the atoms, as in an electride, count as an atom's unless the density has a maximum there.", "The values leave out spin–orbit coupling."], "values": {"mean_charges_e": {"Pt": -0.64, "Ni": 0.12, "Si": 1.17}, "mean_basin_volumes_Å3": {"Pt": 16.9, "Ni": 10.3, "Si": 9.1}}, "structure": {"cell": {"a": 7.28, "b": 7.528, "c": 7.758}, "sites": [["Pt", "8f", 0.25, 0.25, 0.25], ["Pt", "8g", 0.1896, 0, 0], ["Ni", "8h", 0, 0.3176, 0], ["Si", "8i", 0, 0, 0.2604]], "relaxed_in": "r²SCAN", "starting_structure": "a calculated one from the Alexandria database"}, "ground_state": {"method": "r²SCAN", "program": "our DFT code", "energy_above_hull_meV_per_atom": 72, "magnetic_order": "none"}, "run_times": {"this_property": ["Our DFT code, r²SCAN single point with Bader charges (8 atoms, 784 k-points): 28 s on 4 vCPUs (AMD EPYC)."]}}